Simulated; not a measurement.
{"formula": "CsNiUTe3", "space_group": "Cmcm", "property": "band gap", "method": {"name": "HSE06, without phonons or spin–orbit coupling", "program": "dft", "known_error": "We have no test on such magnets, and in our tests on four magnetic dioxides of actinides HSE06 missed the measured gap by 0.3 eV on average."}, "notes": ["Whether the gap is direct is judged in the zone of the magnetic cell, which is twice as large as the crystal's primitive cell and folds its bands.", "HSE06 can open a false gap in a magnetic chalcogenide, pnictide or intermetallic compound of V, Cr, Fe, Co or Ni that is really a metal, or make a real gap far too wide: in one of our tests three times the measured one.", "HSE06 with spin–orbit coupling isn't set up here for magnets.", "Spin–orbit coupling, which is left out, splits a partly filled f shell, and may change this gap markedly.", "The remaining notes are on the crystal's structure and ground state.", "A partly filled 5f shell has several states in r²SCAN, and a calculation can end in one that is up to 0.1 eV per atom above the lowest, with another gap and another ranking of the magnetic orders. In our tests, r²SCAN's volumes for metals with moments on uranium ran from 4% too small to 7% too large.", "DFT can miss strong correlation in the 5f bands of uranium, so the real states at the Fermi level may be quite different.", "r²SCAN+rVV10 can give a metal moments that are too large, or that the real one lacks, and can choose the wrong order."], "caution": "The crystal's structure or ground state is in some doubt; see the notes after the results.", "structure": {"cell": {"a": 4.244, "b": 16.829, "c": 11.428}, "sites": [["Cs", "4c", 0, 0.2614, 0.25], ["Ni", "4c", 0, 0.535, 0.25], ["U", "4a", 0, 0, 0], ["Te", "4c", 0, 0.9465, 0.25], ["Te", "8f", 0, 0.3769, 0.5651]], "relaxed_in": "r²SCAN+rVV10", "starting_structure": "a guess, made by putting other elements into another crystal's structure, and relaxing or resizing it with learned potentials"}, "values": {"band_gap_eV": 1.23, "gap_type": "direct", "least_direct_gap_eV": 1.23, "band_gap_with_spin_orbit_eV": null}, "ground_state": {"method": "r²SCAN+rVV10", "program": "dft", "energy_above_hull_meV_per_atom": 6, "band_gap_eV": 0.0, "band_gap_with_spin_orbit_eV": 0.0, "magnetic_order": "antiferromagnetic", "kind_of_order_is_decided_in_this_method": false}, "notes_on_the_results": {"notes": ["The structure was relaxed as a metal's, since r²SCAN+rVV10 leaves it no gap.", "The remaining notes are on the crystal's structure and ground state.", "The ground state's moments on uranium are the spins alone, without the orbital moments that spin–orbit coupling brings. The real moments on uranium, and their order, may be quite different, and in many such metals they vanish.", "The magnetic order is undecided, since the lowest states are too close to rank with confidence."]}, "run_times": {"this_property": ["HSE06 single point with band energies, 2 runs (24 atoms, 10 k-points, bands at 9 k-points, spin-polarised): 52 to 98 min each on 32 vCPUs (Intel Xeon).", "PBEsol+U single point, 2 runs (24 atoms, 4 k-points, spin-polarised): 64 s to 12 min each on 4 vCPUs (Intel Xeon).", "PBEsol+U search for the lowest filling of the orbitals (24 atoms, 4 k-points, spin-polarised, light settings): 15 min on 4 vCPUs (Intel Xeon).", "Together these used 82 vCPU-hours."]}}